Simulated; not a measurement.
{"material": "amorphous Al₈₃Lu₁₂Si₅ oxide", "nominal_atomic_percent": {"Al": 32.87, "Lu": 4.75, "O": 60.4, "Si": 1.98}, "how_its_cells_were_made": "The learned potential PET-MAD-S 1.6 cooled 6 melts of about 101 atoms (starting temperature 3100 to 3400 K) at 68 to 76 K/ps, with its pressure corrected to DFT's, to 45% of their starting temperature, and then to 300 K in a few ps. VASP, in r²SCAN+rVV10 without spin, then relaxed each glass's atoms and volume at 0 K. Springs kept the hot anions from pairing. So fast a quench leaves more disorder than a real glass has, and the composition may really crystallise or unmix.", "cell": "Number 1 of 6. One cell's values scatter about the glass's.", "atoms_in_the_cell": {"Al": 33, "Lu": 5, "O": 61, "Si": 2}, "structure": {"method": "A learned potential's quench, last relaxed in r²SCAN+rVV10 by our DFT code.", "cubic_cell_side_angstrom": 10.498, "positions_angstrom": {"Al": [[4.54, 7.73, 5.32], [4.44, 4.32, 5.53], [7.0, 6.34, 5.89], [8.54, 8.36, 3.83], [4.08, 8.84, 8.28], [7.26, 9.4, 6.31], [1.92, 0.52, 8.15], [10.49, 2.52, 1.97], [2.7, 5.89, 8.72], [8.5, 0.78, 3.86], [1.22, 7.88, 4.48], [2.07, 5.74, 5.87], [4.55, 0.25, 6.16], [10.12, 2.1, 6.29], [5.09, 5.77, 7.78], [7.0, 2.99, 5.59], [7.46, 2.82, 2.3], [0.46, 7.53, 1.86], [5.75, 5.23, 0.32], [0.94, 0.05, 5.11], [9.21, 9.83, 9.02], [3.68, 6.5, 2.42], [1.62, 10.12, 2.01], [8.5, 2.47, 8.33], [5.95, 7.81, 2.2], [1.35, 8.4, 9.76], [7.91, 5.35, 8.91], [0.84, 1.7, 10.21], [6.32, 0.52, 8.59], [8.37, 5.96, 1.53], [1.54, 3.21, 4.36], [0.39, 4.56, 8.31], [3.56, 0.91, 3.36]], "Lu": [[9.42, 5.04, 4.38], [9.98, 7.52, 7.03], [1.4, 4.94, 0.9], [3.95, 2.87, 8.4], [4.86, 0.56, 0.59]], "O": [[0.93, 1.13, 1.44], [1.89, 4.38, 9.32], [7.39, 5.89, 0.06], [2.02, 6.8, 10.12], [5.1, 4.08, 3.91], [10.01, 1.07, 4.73], [1.57, 9.58, 3.69], [0.56, 6.25, 5.08], [6.91, 1.21, 1.29], [8.55, 7.03, 5.22], [4.72, 7.54, 3.47], [3.48, 1.06, 7.26], [4.04, 7.09, 8.34], [6.84, 6.12, 7.73], [10.25, 2.93, 8.04], [7.62, 3.69, 9.09], [3.56, 4.83, 7.25], [1.34, 5.97, 7.48], [5.28, 9.71, 9.24], [8.1, 9.78, 4.86], [0.18, 3.56, 5.45], [5.16, 5.97, 5.85], [7.21, 2.13, 4.03], [6.12, 9.38, 1.5], [0.81, 3.8, 2.86], [7.59, 4.67, 5.42], [5.05, 6.63, 1.21], [10.07, 6.2, 1.17], [5.96, 3.85, 1.48], [5.41, 3.13, 6.42], [9.51, 5.65, 8.35], [3.33, 10.34, 1.91], [0.22, 0.42, 9.2], [4.67, 0.33, 4.48], [9.0, 1.94, 2.45], [3.48, 4.74, 1.93], [0.62, 8.9, 5.84], [2.13, 1.57, 4.2], [8.05, 0.85, 8.81], [5.41, 1.79, 9.39], [8.49, 9.91, 2.61], [0.97, 8.91, 0.93], [0.12, 3.21, 0.35], [4.09, 9.06, 6.52], [1.97, 6.83, 2.46], [8.4, 9.01, 7.56], [8.32, 4.48, 2.48], [10.18, 7.9, 3.35], [6.29, 8.05, 5.71], [4.87, 4.85, 9.37], [6.2, 0.24, 6.85], [7.6, 7.26, 2.59], [10.36, 8.38, 8.93], [2.82, 7.19, 5.17], [0.96, 0.94, 6.69], [4.16, 2.17, 2.23], [2.72, 4.34, 4.97], [8.36, 9.55, 0.06], [2.48, 9.4, 8.83], [2.43, 1.68, 9.49], [8.33, 2.27, 6.55]], "Si": [[4.63, 3.68, 2.45], [7.59, 10.18, 1.29]]}}, "density": {"method": "The volume that VASP's r²SCAN+rVV10 gave after the learned potential's quench.", "known_error": "It was 4% from the measured density (root mean square) in 45 oxide glasses and dense films.", "g_per_cm3": 4.01}, "thermal_conductivity": {"method": "Calculated by the harmonic theory of Allen and Feldman, in r²SCAN+rVV10 without spin, by our plane-wave PAW DFT code. That relaxed the cell's atoms again at its volume, to 0.003 eV/Å, and found its force constants by perturbation theory, at 500 eV and Γ. They were interpolated to 4×4×4 wavevectors, with the long-ranged forces of the Born charges. A mode's diffusivity sums its couplings to the others by the heat flux, and we gave that sum's delta function a Gaussian's standard deviation of 1.5 meV, which is four spacings of the lower half of the modes. The modes have Bose–Einstein statistics, and the structure is frozen at every temperature. Anharmonicity, the long free paths of sound waves, any electrons' heat and a film's interfaces are left out.", "known_error": "It usually reads low, and it failed its check on films. For about 55 bulk oxide glasses at room temperature, it gave a median 0.8 of the measured value, and 0.65 to 1.1 for eight in ten. About a quarter of those were measured as diffusivities, which we multiplied by our own heat capacities. For 19 oxide and nitride films the median was 0.8 too, but that range was 0.5 to 1.6, and it predicted the changes between one laboratory's films no better than assuming none. In–Zn and In–Ga–Zn oxides read 0.45 to 0.75, and no oxide of Hf or Zr could be checked. Other temperatures are nearly unchecked, and the cold values can be much lower still, as Si₃N₄'s was at 100 K.", "at_300_k_w_per_m_k": 1.17, "along_x_y_and_z_at_300_k_w_per_m_k": [1.22, 1.19, 1.1], "by_temperature_w_per_m_k": {"100 K": 0.458, "150 K": 0.714, "200 K": 0.913, "250 K": 1.06, "300 K": 1.17, "400 K": 1.31, "500 K": 1.39, "600 K": 1.44}}, "dielectric_response": {"method": "Perturbation theory in r²SCAN+rVV10 by our DFT code, on a shifted 2×2×2 mesh, with the ions' part from the harmonic modes at Γ. One soft mode can dominate that part in a cell.", "known_error": "These weren't themselves checked against measurements. In 356 oxide cells both constants were a median 2% above those of a method in VASP, whose static constant erred by about 25% against measured oxides. That one was 1.6 to 1.8 times too high for five of nine films with much La or Zr, and only 0.4 to 0.6 of the four highest measured constants, those of Nb₂O₅, SrTa₂O₆, LaLuO₃ and a bismuth borate.", "electronic_dielectric_constant": 2.89, "static_dielectric_constant": 8.36, "mean_born_charges_e": {"Al": 2.74, "Lu": 3.48, "O": -1.87, "Si": 3.08}}, "run_times": ["r²SCAN+rVV10 relaxation, perturbation theory with a field and Allen–Feldman sums in our DFT code (101 atoms): 400 s on 16 vCPUs (AMD EPYC)."]}